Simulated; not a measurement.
{"title": "On Fe(110) with an adatom, one Fe atom takes 2 Cl and then 1 CO", "sort": "ligands on a metal's adatom", "process": "A model of a step in thermal atomic layer etching. Materials and reagents are varied systematically, so this pair needn't be a known or workable etch.", "surface": "Fe(110) with an adatom. The reacting atom is the added Fe. It starts with 4 Fe as neighbours.", "notation": "Each energy is that of its equation's right side less the left, so it's negative where energy is released. What isn't in square brackets is a gas.", "series": [{"series": "On metals with an adatom, a metal atom takes 2 Cl and then 1 CO", "what_changes": "the surface", "here": "Fe(110) with an adatom"}, {"series": "On Fe(110) with an adatom, one Fe atom takes 2 Cl and then 1 of a neutral base", "what_changes": "the ligand", "here": "CO"}, {"series": "On Fe(110) with an adatom, one Fe atom takes 2 Cl and then one CO after another", "what_changes": "their number", "here": 1}], "method": {"slab": "The slab was cut from the crystal at r²SCAN+rVV10's lattice, with 3 atomic layers, of which the lowest is held at the bulk's places. One further atom sits where the crystal would go on. For this record DFT relaxed all but the 25 held atoms of the slab's 76 (Fe₇₆), in a periodic cell of 14.27 by 12.36 Å at 55° (1.44 nm²) that is 25 Å high.", "dft": "Plane-wave PAW DFT in our DFT code, with a cutoff of 570 eV (around which the plane waves fade out), a 3×3 mesh of k-points centred on Γ, Gaussian smearing of 0.1 eV and a dipole correction. Each gas is one molecule in a box, at the same cutoff. Structures were converged on r²SCAN+rVV10's own forces, to 0.03 eV/Å unless a doubt says otherwise, by our optimiser, in which a learned potential only chooses the next point. Each energy is then a single point with a search for lower electronic states, magnetic ones included. That search keeps the metal's magnetic order.", "search": "Each changed surface was searched with the potential PET-MAD-S 1.6, learned from r²SCAN without spin, with D3(BJ) added, in 144 to 192 relaxations from random starts, short hot dynamics and ligands placed anew. The lowest forms were then annealed and ranked again by a second learned potential, for further starts. Only forms in which every ligand is whole and bonded to the reacting atom, and no other metal atom has moved by over 1.6 Å, were counted. Each ligand also had to be no more than 0.3 Å further from the adatom than from the terrace. Molecules' shapes and spins were searched with the learned potential OrbMol-v2. DFT relaxed the lowest one or few of each, and its own lowest is given. A lower form may exist.", "crystal": "The bulk crystal is Fe in the space group Im-3m, relaxed in r²SCAN+rVV10, with a 23×23×23 mesh of k-points."}, "known_errors": ["This sort of step hasn't been checked against measurements on surfaces.", "A search with twice the effort and another seed led DFT to a form of one of the changed surfaces over 0.1 eV lower in 11 of 46 repeated cases (by up to 1.33 eV). Those repeats were made without any deeper search. On halides, slabs with 1.5 to 2.1 times the atoms changed 12 cases' energies by 0.076 eV on average (2.1% of their mean size), and by at most 0.22. VASP, on the same structures and where it found the same total moments, changed 26 cases' energies by 0.035 eV on average (1.3% of their mean size), and by at most 0.18. A finer k-mesh changed 24 cases' energies by 0.007 eV on average (0.2% of their mean size), and by at most 0.08.", "Molecules and crystals passed our check of the changes between like cases, against measured or tabulated enthalpies, which include the vibrations that these energies lack. r²SCAN+rVV10's mean errors, with their shares of the enthalpies' mean size, were 0.17 eV (5%) for 19 sublimations of halides, 0.10 eV (9%) for 13 gaseous dimers and adducts, 0.31 eV (33%) for 9 gas reactions that each exchange two to four F for Cl (half of it from InF₃ alone) and 0.33 eV (35%) for 4 reactions that form gaseous acetylacetonates. In the first two groups its values mostly lie above the enthalpies. On r²SCAN+rVV10's structures the four shares were 4, 8, 50 and 52% in HSE06-D3(BJ); 11, 10, 39 and 46% in rev-vdW-DF2; 43, 42, 41 and 53% in RPBE; 4, 5, 35 and 24% in ωB97M-V.", "No carbonyl was checked against measurements, and these methods may all bind CO far too strongly. The hybrids bind two CO to gaseous CoCl₂, NiCl₂ and CuCl 24 to 59% more weakly than r²SCAN+rVV10 does.", "Energies are electronic ones, extrapolated to no smearing, with no zero-point, thermal or entropy terms and no spin–orbit coupling. They hold for this slab and coverage, and the slab's size wasn't varied for this case.", "These are differences between minima. No barrier was calculated, nor any decomposition of the ligands, and each gas is the one written molecule, though some would condense or form larger ones."], "doubts": ["Some of these results are doubtful; see the notes after them."], "values": [{"quantity": "energy to take up the last ligand", "definition": "[the surface with 2 Cl on its Fe atom] + CO → [the surface with 2 Cl and 1 CO on its Fe atom]", "eV": {"r²SCAN+rVV10": -2.29, "rev-vdW-DF2": -2.29, "RPBE": -1.65}}, {"quantity": "energy for the atom to leave with its ligands", "definition": "[the surface with 2 Cl and 1 CO on its Fe atom] → [the surface without its Fe atom] + FeCl₂(CO)", "eV": {"r²SCAN+rVV10": 5.17, "rev-vdW-DF2": 4.89, "RPBE": 3.12}, "agreement": "The 2 methods with dispersion agree on the sign, and span 0.28 eV, or 5% of r²SCAN+rVV10's value. RPBE, without dispersion, has the same sign as r²SCAN+rVV10."}, {"quantity": "energy of the whole removal from this site", "definition": "[the starting surface] + 2 HCl + CO → [the surface without its Fe atom] + FeCl₂(CO) + H₂", "eV": {"r²SCAN+rVV10": -0.95, "rev-vdW-DF2": -0.78, "RPBE": -0.96}, "agreement": "The 2 methods with dispersion agree on the sign, and span 0.17 eV, or 18% of r²SCAN+rVV10's value. RPBE, without dispersion, has the same sign as r²SCAN+rVV10."}, {"quantity": "energy of the whole removal from the bulk crystal", "definition": "[one Fe atom's share of the bulk crystal] + 2 HCl + CO → FeCl₂(CO) + H₂", "eV": {"r²SCAN+rVV10": -0.36, "rev-vdW-DF2": 0.05, "RPBE": -0.27}, "agreement": "The 2 methods with dispersion disagree on the sign, and span 0.41 eV, or 114% of r²SCAN+rVV10's value. RPBE, without dispersion, has the same sign as r²SCAN+rVV10."}], "notes": ["In the search for the surface with 2 Cl on its Fe atom, the learned potential met a form 0.27 eV below its own lowest, in which a ligand was no longer bonded to the reacting atom, and which DFT didn't calculate. That form was passed over, so the state may be metastable.", "In the search for the surface with 2 Cl and 1 CO on its Fe atom, the learned potential met a form 0.95 eV below its own lowest, in which a ligand was no longer bonded to the reacting atom, and which DFT didn't calculate. That form was passed over, so the state may be metastable.", "With 2 Cl and 1 CO, a CO is bound side-on, by its O too."], "states": {"about": "All of these are r²SCAN+rVV10's, unless a key names another method. An atom's number is its place in the cell, and a bonded neighbour is any atom within about 1.3 times the sum of the covalent radii. Atoms' moments are Hirshfeld's. Where a molecule has no bound empty level, its LUMO is a state of its box. A d band's centre is taken from 10 eV below the Fermi level to 5 eV above. The dipole is the whole cell's, and is positive where its positive end is on top. Numbers differ from state to state. Positions are those of the reacting atom, its ligands and their bonded neighbours, or of the atoms around a vacancy, with the vacuum along +z.", "each": [{"state": "the starting surface", "formula": "Fe₇₆", "bonded_neighbours_Å": {"Fe76": "Fe63 2.33, Fe64 2.33, Fe59 2.61, Fe68 2.61"}, "bonds_that_tie_it_to_the_surface_Å": {"Fe76": [2.33, 2.33, 2.61, 2.61]}, "bader_charges_e": {"Fe76": 0.1}, "moments_muB": {"cell": 213.09, "Fe76": 3.38}, "work_function_eV": 4.7, "d_band_centres_from_the_fermi_level_eV": {"Fe76": -1.51}, "cell's_moment_by_method_muB": {"r²SCAN+rVV10": 213.1, "rev-vdW-DF2": 197.6, "RPBE": 199.4}, "dipole_e_Å": 0.22, "positions_Å": "Fe59 9.99 2.06 10.01; Fe63 8.53 4.04 9.91; Fe64 11.45 4.04 9.91; Fe68 9.99 6.02 10.01; Fe76 9.99 4.03 11.72"}, {"state": "the surface with 2 Cl on its Fe atom", "formula": "Fe₇₆Cl₂", "other_starts_relaxed_by_dft_lie_higher_by_eV": [0.0, 0.09, 0.12, 0.13], "bonded_neighbours_Å": {"Fe76": "Fe64 2.29, Fe59 2.53, Fe63 2.54, Fe68 2.83, Cl77 2.32, Cl78 2.32"}, "bonds_that_tie_it_to_the_surface_Å": {"Fe76": [2.29, 2.53, 2.54, 2.83]}, "ligands'_bonds_to_metal_atoms_Å": ["Cl: Cl77–Fe63 2.59, Cl77–Fe67 2.71, Cl77–Fe68 2.47, Cl77–Fe76 2.32", "Cl: Cl78–Fe55 2.69, Cl78–Fe59 2.51, Cl78–Fe60 2.58, Cl78–Fe76 2.32"], "rise_from_its_starting_place_Å": 0.05, "bader_charges_e": {"Fe76": 0.55, "Cl77": -0.65, "Cl78": -0.65, "sum over the ligands": -1.3}, "moments_muB": {"cell": 212.92, "Fe76": 3.05, "Cl77": 0.15, "Cl78": 0.13}, "work_function_eV": 4.68, "d_band_centres_from_the_fermi_level_eV": {"Fe76": -1.51}, "dipole_e_Å": 0.24}, {"state": "the surface with 2 Cl and 1 CO on its Fe atom", "formula": "Fe₇₆COCl₂", "other_starts_relaxed_by_dft_lie_higher_by_eV": [0.32], "bonded_neighbours_Å": {"Fe76": "O79 2.02, Fe64 2.30, Fe59 2.57, Fe63 2.75, Cl77 2.31, Cl80 2.49, C78 2.41"}, "bonds_that_tie_it_to_the_surface_Å": {"Fe76": [2.3, 2.57, 2.75]}, "ligands'_bonds_to_metal_atoms_Å": ["Cl: Cl77–Fe63 2.54, Cl77–Fe68 2.49, Cl77–Fe76 2.31", "CO: C78–Fe60 2.29, C78–Fe64 1.94, C78–Fe65 1.91, C78–Fe69 2.32, C78–Fe76 2.41, O79–Fe76 2.02", "Cl: Cl80–Fe55 2.46, Cl80–Fe59 2.39, Cl80–Fe76 2.49"], "rise_from_its_starting_place_Å": 0.17, "bader_charges_e": {"Fe76": 0.87, "Cl77": -0.65, "C78": 0.17, "Cl80": -0.64, "sum over the ligands": -2.29}, "moments_muB": {"cell": 211.74, "Fe76": 3.21, "Cl77": 0.16, "C78": -0.18, "Cl80": 0.16}, "work_function_eV": 4.85, "d_band_centres_from_the_fermi_level_eV": {"Fe76": -1.75}, "cell's_moment_by_method_muB": {"r²SCAN+rVV10": 211.7, "rev-vdW-DF2": 196.2, "RPBE": 198.0}, "dipole_e_Å": 0.1, "positions_Å": "Fe55 11.48 0.02 10.11; Fe59 9.93 2.04 10.02; Fe60 12.90 2.06 10.03; Fe63 8.55 4.03 10.01; Fe64 11.46 4.05 9.82; Fe65 14.29 4.05 10.00; Fe68 10.07 6.05 10.08; Fe69 12.85 6.03 10.04; Fe76 10.52 3.69 11.89; Cl77 8.90 5.32 12.16; C78 12.81 4.03 11.21; O79 12.45 3.95 12.41; Cl80 10.73 1.22 12.12"}, {"state": "CO", "formula": "CO", "bader_charges_e": {"C1": 1.21}}, {"state": "the surface without its Fe atom", "formula": "Fe₇₅", "other_starts_relaxed_by_dft_lie_higher_by_eV": [0.0, 0.0, 0.0], "moments_muB": {"cell": 209.74}, "work_function_eV": 4.97, "dipole_e_Å": 0.0}, {"state": "FeCl₂(CO)", "formula": "FeCOCl₂", "bonded_neighbours_Å": {"Fe1": "C4 1.96, Cl3 2.13, Cl2 2.13"}, "bader_charges_e": {"Fe1": 1.27, "Cl2": -0.58, "Cl3": -0.58, "C4": 1.03}, "moments_muB": {"molecule": 4.0, "Fe1": 3.48, "Cl2": 0.26, "Cl3": 0.26}, "homo_lumo_gap_eV": {"r²SCAN+rVV10": 1.66}, "positions_Å": "Fe1 8.21 7.76 8.15; Cl2 6.38 7.69 7.06; Cl3 9.58 6.31 8.91; C4 8.77 9.59 8.55; O5 9.09 10.65 8.78"}, {"state": "HCl", "formula": "HCl", "bonded_neighbours_Å": {"H1": "Cl2 1.28"}, "bader_charges_e": {"H1": 0.29, "Cl2": -0.29}}, {"state": "H₂", "formula": "H₂", "bonded_neighbours_Å": {"H1": "H2 0.74"}, "bader_charges_e": {"H1": 0.0, "H2": 0.0}}]}, "notes_on_the_results": {"doubts": ["In the surface with 2 Cl and 1 CO on its Fe atom a ligand lies over 0.3 Å nearer to a terrace atom than to the adatom. No form that DFT relaxed kept to that limit, so it was waived."]}, "run_times": ["r²SCAN+rVV10 relaxation in our DFT code, with the learned potential PET-OMat choosing the steps, 10 runs (75 to 78 atoms): 467 to 3,104 s each on 32 vCPUs (AMD EPYC, Intel Xeon).", "r²SCAN+rVV10 single point in our DFT code, with a search for lower electronic states, 13 runs (75 to 80 atoms): 394 to 950 s each on 32 vCPUs (AMD EPYC, Intel Xeon, Intel Xeon 6975P-C).", "rev-vdW-DF2 single point in our DFT code, with a search for lower electronic states, 4 runs (75 to 80 atoms): 211 to 463 s each on 32 vCPUs (AMD EPYC, Intel Xeon).", "RPBE single point in our DFT code, with a search for lower electronic states, 4 runs (75 to 80 atoms): 204 to 379 s each on 32 vCPUs (AMD EPYC, Intel Xeon).", "search for low forms with the learned potential PET-MAD and D3(BJ), 4 runs (75 to 80 atoms): 949 to 2,132 s each on 16 vCPUs (AMD EPYC, Intel Xeon).", "anneals by molecular dynamics, and relaxations with a learned potential, and not DFT, 3 runs (75 to 80 atoms): 36 to 89 s each on one shared H100.", "r²SCAN+rVV10 relaxation in our DFT code, with the learned potential PET-MAD choosing the steps, 3 runs (80 atoms): 3,557 to 6,043 s each on 32 vCPUs (AMD EPYC, Intel Xeon).", "search for a molecule's low forms with the learned potential OrbMol-v2, 4 runs (2 to 5 atoms): 7 to 33 s each on 8 vCPUs (AMD EPYC).", "r²SCAN+rVV10 relaxation of a molecule in our DFT code, with the learned potential OrbMol-v2 choosing the steps, 4 runs (2 to 5 atoms): 10 to 301 s each on 16 vCPUs (AMD EPYC, Intel Xeon).", "r²SCAN+rVV10 single point of a molecule in our DFT code, with a search for lower electronic states, 3 runs (2 atoms): 36 to 37 s each on 8 vCPUs (AMD EPYC).", "rev-vdW-DF2 single point of a molecule in our DFT code, with a search for lower electronic states, 3 runs (2 atoms): 16 to 21 s each on 8 vCPUs (AMD EPYC).", "RPBE single point of a molecule in our DFT code, with a search for lower electronic states, 3 runs (2 atoms): 8 to 11 s each on 8 vCPUs (AMD EPYC).", "r²SCAN+rVV10 single point of a molecule in our DFT code, with a search for lower electronic states (5 atoms): 105 s on 16 vCPUs (Intel Xeon).", "rev-vdW-DF2 single point of a molecule in our DFT code, with a search for lower electronic states (5 atoms): 53 s on 16 vCPUs (Intel Xeon).", "RPBE single point of a molecule in our DFT code, with a search for lower electronic states (5 atoms): 30 s on 16 vCPUs (Intel Xeon).", "r²SCAN+rVV10 single point of the bulk crystal in our DFT code, with a search for lower electronic states (1 atoms): 4 s on 16 vCPUs (AMD EPYC).", "rev-vdW-DF2 single point of the bulk crystal in our DFT code, with a search for lower electronic states (1 atoms): 6 s on 16 vCPUs (AMD EPYC).", "RPBE single point of the bulk crystal in our DFT code, with a search for lower electronic states (1 atoms): 4 s on 16 vCPUs (AMD EPYC)."]}